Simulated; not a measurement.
{"formula": "Tl3MnIn3Br8", "space_group": "R-3m", "property": "band gap", "method": {"name": "HSE06, without phonons or spin–orbit coupling, but for the values that name the coupling", "program": "dft", "known_error": "In our tests on 44 magnetic insulators of 3d metals, HSE06 missed the measured gap, mostly an edge of absorption, by 0.7 eV on average, and was usually too wide."}, "notes": ["Whether the gap is direct is judged in the zone of the magnetic cell, which is twice as large as the crystal's primitive cell and folds its bands.", "That is with the moments along c, and is only an estimate, since a magnet's band edges may be other states in the two methods.", "The remaining notes are on the crystal's structure and ground state.", "r²SCAN+U+rVV10 can choose the wrong magnetic order, or give one to a crystal that really has none."], "caution": "The crystal's structure or ground state is in some doubt; see the notes after the results.", "values": {"band_gap_eV": 2.36, "gap_type": "direct", "least_direct_gap_eV": 2.36, "band_gap_with_spin_orbit_eV": 2.23, "sizes_of_the_largest_moments_within_atomic_spheres_μB": {"Mn": 4.59}}, "structure": {"cell": {"a": 9.193, "c": 22.561}, "sites": [["Tl", "9d", 0.5, 0, 0.5], ["Mn", "3a", 0, 0, 0], ["In", "9e", 0.5, 0, 0], ["Br", "6c", 0, 0, 0.251], ["Br", "18h", 0.1405, 0.8595, 0.0696]], "relaxed_in": "r²SCAN+U+rVV10 (U = 1.7 eV on Mn)", "starting_structure": "a calculated one from the Alexandria database"}, "ground_state": {"method": "r²SCAN+U+rVV10", "program": "dft", "energy_above_hull_meV_per_atom": 72, "band_gap_eV": 1.95, "band_gap_with_spin_orbit_eV": 1.82, "magnetic_order": "antiferromagnetic"}, "notes_on_the_results": {"notes": ["The gap with spin–orbit coupling is HSE06's, less the 0.13 eV that the coupling takes from the gap in r²SCAN+U+rVV10 on this structure.", "The remaining notes are on the crystal's structure and ground state.", "The spins lie 9.2 Å or more apart and hardly couple, so they would be paramagnetic at all but the lowest temperatures.", "The ground state's band edges weren't searched for again with spin–orbit coupling, so its gap with that may be too wide."]}, "run_times": {"this_property": ["HSE06 single point with band energies (30 atoms, 4 k-points, bands at 4 k-points, spin-polarised): 1.8 min on 32 vCPUs (Intel Xeon).", "PBEsol+U single point (30 atoms, 4 k-points, spin-polarised): 22 s on 4 vCPUs (Intel Xeon).", "HSE06 single point (30 atoms, 4 k-points, spin-polarised): 48 s on 32 vCPUs (Intel Xeon).", "Together these used 85 vCPU-minutes."]}}